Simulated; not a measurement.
{"formula": "CaAu", "space_group": "Cmcm", "property": "Bader charges", "method": {"name": "r²SCAN, with Bader's analysis of the density", "program": "our DFT code", "known_error": "In our tests on over 100 crystals, our DFT code's and VASP's mean charges of an element differed by 0.01 e in the median, and by about 0.3 e at most, in perchlorates, where our DFT code's match a calculation with all the electrons."}, "notes": ["A Bader charge is not an oxidation state: in a salt it's usually smaller, and in an alloy it also counts how the atoms share the space.", "Our own script averages the atoms' charges, and gives any maximum of the density on a bond between two like atoms of a non-metal or metalloid to those atoms.", "Electrons between the atoms, as in an electride, count as an atom's unless the density has a maximum there.", "The values leave out spin–orbit coupling."], "values": {"mean_charges_e": {"Ca": 1.4, "Au": -1.4}, "mean_basin_volumes_Å3": {"Ca": 14.7, "Au": 35.7}}, "structure": {"cell": {"a": 3.99, "b": 11.037, "c": 4.58}, "sites": [["Ca", "4c", 0, 0.14, 0.25], ["Au", "4c", 0, 0.4197, 0.25]], "relaxed_in": "r²SCAN", "starting_structure": "a calculated one from the Materials Project"}, "ground_state": {"method": "r²SCAN", "program": "our DFT code", "energy_above_hull_meV_per_atom": 0, "magnetic_order": "none"}, "run_times": {"this_property": ["Our DFT code, r²SCAN single point with Bader charges (4 atoms, 2,112 k-points): 26 s on 4 vCPUs (Intel Xeon)."]}}